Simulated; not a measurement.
{"formula": "Mg3Ag4Al", "space_group": "I4/mmm", "property": "plasma frequency and Fermi velocity", "method": {"name": "r²SCAN", "program": "The DFT code and BoltzTraP2 26.3.1", "known_error": "In our tests on 28 metals, its plasma frequencies missed the measured ones by 13% in the median and were mostly too high, most of all in the magnets Fe and FeSn, at 1.7 and 2.6 times the measured."}, "notes": ["BoltzTraP2 interpolated the bands from 338 irreducible k-points. The sums over the Fermi surface are at 300 K, without spin–orbit coupling. The plasma frequency is Drude's, unscreened. All electrons are taken to have one mean free path λ, which isn't calculated. Correlations that make electrons heavier are left out."], "values": {"plasma_frequency_eV": 6.9, "rms_fermi_velocity_1e5_m_per_s": 12.1, "resistivity_times_mean_free_path_1e-16_ohm_m2": 12.9, "lowest_plasma_frequency_eV": 5.7, "highest_plasma_frequency_eV": 7.43, "resistivity_times_mean_free_path_along_best_axis_1e-16_ohm_m2": 11.2, "resistivity_times_mean_free_path_along_worst_axis_1e-16_ohm_m2": 18.7}, "structure": {"cell": {"a": 4.607, "c": 13.127}, "sites": [["Mg", "2a", 0, 0, 0], ["Mg", "4e", 0, 0, 0.2528], ["Ag", "8g", 0, 0.5, 0.12], ["Al", "2b", 0, 0, 0.5]], "relaxed_in": "r²SCAN", "starting_structure": "a calculated one from the Alexandria database"}, "ground_state": {"method": "r²SCAN", "program": "dft", "energy_above_hull_meV_per_atom": 0, "magnetic_order": "none"}, "notes_on_the_results": {"notes": ["The plasma frequency is 7.43 eV in the ab plane and 5.70 along c, with a root mean square of 6.90. On their own k-mesh, these sums have 0.22 states per eV and atom at the Fermi level.", "The resistivity times λ is 11.2 × 10⁻¹⁶ Ω m² in the ab plane and 18.7 along c, with a harmonic mean of 12.9."]}, "run_times": {"this_property": ["r²SCAN single point with band energies, 2 runs (8 atoms, 288 k-points): 11 s (bands at 60 k-points) and 15 s (bands at 153 k-points) on 4 vCPUs (AMD EPYC).", "r²SCAN single point with band energies, 3 runs (8 atoms, 288 k-points): from 9 s to 11 s (both of those: bands at 320 k-points) on 16 vCPUs (AMD EPYC), summing to 29 s.", "BoltzTraP2, band interpolation and Boltzmann transport, 3 runs (8 atoms, 5 bands): from 8 s (338 irreducible k-points) to 9 s (153 irreducible k-points) on 4 vCPUs (AMD EPYC), summing to 26 s.", "Together these used 11 vCPU-minutes."]}}